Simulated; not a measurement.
{"series": "Ions by the loss of nBu from Al(nBu)X2, in the gas", "what_changes": "the ligand X", "about": "These values are gathered from the members' own records, and the series may have further members that aren't given here. A pair of members is compared in the methods that have both. The methods disagree on it if two put it in opposite orders, each by more than any stated margin, and it's otherwise too close to tell if one is within that margin. Signs are counted likewise. A percentage is null where the mean size is within the margin. Agreement between methods doesn't show that they're right.", "quantities": [{"quantity": "the threshold at 0 K of dissociative attachment, with the electron on what is lost, in eV", "methods_and_checks": ["A threshold is the least energy that an electron has to bring for the parts at rest, with no barrier or resonance calculated, and a negative one means that the step gives out energy. Single points in PySCF, in a triple-zeta basis with diffuse functions (quadruple zeta for CCSD(T)), on ωB97X-D3(BJ) structures, with a shared spin–orbit shift and, unless the value is vertical, zero-point energy. A member may never have been made. Each ion has the lowest form that any start reached. Other isomers weren't searched for, and may lie lower. Thresholds of attachment aren't checked against measurements."], "members": [{"member": "e⁻ + AlH2(nBu) → AlH2 + nBu⁻ (X = H)", "ωB97M-V": 3.45, "PBE0-D3(BJ)": 3.34, "r²SCAN-D4": 3.22, "B2GP-PLYP-D3(BJ)": 3.36, "CCSD(T)": 3.32}, {"member": "e⁻ + AlMe2(nBu) → AlMe2 + nBu⁻ (X = Me)", "ωB97M-V": 3.49, "PBE0-D3(BJ)": 3.35, "r²SCAN-D4": 3.24, "B2GP-PLYP-D3(BJ)": 3.39, "CCSD(T)": 3.36}, {"member": "e⁻ + Al(nBu)Cl2 → AlCl2 + nBu⁻ (X = Cl)", "ωB97M-V": 3.56, "PBE0-D3(BJ)": 3.46, "r²SCAN-D4": 3.31, "B2GP-PLYP-D3(BJ)": 3.47, "CCSD(T)": 3.43}], "agreement": {"margin": 0.05, "all methods": {"on_each_member's_sign": {"agree": 3, "disagree": 0}, "on_each_pair's_order": {"agree": 2, "disagree": 0, "too_close_to_tell": 1}}, "PBE0-D3(BJ) against ωB97M-V": {"on_each_member's_sign": {"agree": 3, "disagree": 0}, "on_each_pair's_order": {"agree": 2, "disagree": 0, "too_close_to_tell": 1}, "mean_difference": -0.117, "mean_absolute_difference_as_percent_of_the_mean_size": 3.3, "mean_absolute_difference_in_changes_between_members_as_percent_of_their_mean_size": 36.4}, "r²SCAN-D4 against ωB97M-V": {"on_each_member's_sign": {"agree": 3, "disagree": 0}, "on_each_pair's_order": {"agree": 2, "disagree": 0, "too_close_to_tell": 1}, "mean_difference": -0.243, "mean_absolute_difference_as_percent_of_the_mean_size": 7.0, "mean_absolute_difference_in_changes_between_members_as_percent_of_their_mean_size": 18.2}, "B2GP-PLYP-D3(BJ) against ωB97M-V": {"on_each_member's_sign": {"agree": 3, "disagree": 0}, "on_each_pair's_order": {"agree": 2, "disagree": 0, "too_close_to_tell": 1}, "mean_difference": -0.0933, "mean_absolute_difference_as_percent_of_the_mean_size": 2.7, "mean_absolute_difference_in_changes_between_members_as_percent_of_their_mean_size": 9.1}, "CCSD(T) against ωB97M-V": {"on_each_member's_sign": {"agree": 3, "disagree": 0}, "on_each_pair's_order": {"agree": 2, "disagree": 0, "too_close_to_tell": 1}, "mean_difference": -0.13, "mean_absolute_difference_as_percent_of_the_mean_size": 3.7, "mean_absolute_difference_in_changes_between_members_as_percent_of_their_mean_size": 0.0}}}, {"quantity": "the threshold at 0 K of dissociative ionisation, in eV", "methods_and_checks": ["A threshold is the least energy that an electron has to bring for the parts at rest, with no barrier or resonance calculated, and a negative one means that the step gives out energy. Single points in PySCF, in a triple-zeta basis with diffuse functions (quadruple zeta for CCSD(T)), on ωB97X-D3(BJ) structures, with a shared spin–orbit shift and, unless the value is vertical, zero-point energy. A member may never have been made. Each ion has the lowest form that any start reached. Other isomers weren't searched for, and may lie lower. The check that follows covers only the members that are marked as within it. On 16 measured thresholds of dissociative ionisation (of halomethanes, three hydrides and three carbonyls), ωB97M-V is off by a mean of 0.25 eV (2.1%), which passes the limit of 3% that was set beforehand, as do its trends."], "members": [{"member": "e⁻ + AlH2(nBu) → AlH2⁺ + nBu + 2 e⁻ (X = H)", "ωB97M-V": 10.38, "PBE0-D3(BJ)": 10.39, "r²SCAN-D4": 10.32, "B2GP-PLYP-D3(BJ)": 10.31, "CCSD(T)": 10.43}, {"member": "e⁻ + AlMe2(nBu) → AlMe2⁺ + nBu + 2 e⁻ (X = Me)", "ωB97M-V": 9.46, "PBE0-D3(BJ)": 9.39, "r²SCAN-D4": 9.31, "B2GP-PLYP-D3(BJ)": 9.38, "CCSD(T)": 9.54}, {"member": "e⁻ + Al(nBu)Cl2 → AlCl2⁺ + nBu + 2 e⁻ (X = Cl)", "ωB97M-V": 11.26, "PBE0-D3(BJ)": 11.23, "r²SCAN-D4": 11.08, "B2GP-PLYP-D3(BJ)": 11.17, "CCSD(T)": 11.26}], "agreement": {"margin": 0.05, "all methods": {"on_each_member's_sign": {"agree": 3, "disagree": 0}, "on_each_pair's_order": {"agree": 3, "disagree": 0}}, "PBE0-D3(BJ) against ωB97M-V": {"on_each_member's_sign": {"agree": 3, "disagree": 0}, "on_each_pair's_order": {"agree": 3, "disagree": 0}, "mean_difference": -0.03, "mean_absolute_difference_as_percent_of_the_mean_size": 0.4, "mean_absolute_difference_in_changes_between_members_as_percent_of_their_mean_size": 4.4}, "r²SCAN-D4 against ωB97M-V": {"on_each_member's_sign": {"agree": 3, "disagree": 0}, "on_each_pair's_order": {"agree": 3, "disagree": 0}, "mean_difference": -0.13, "mean_absolute_difference_as_percent_of_the_mean_size": 1.3, "mean_absolute_difference_in_changes_between_members_as_percent_of_their_mean_size": 6.7}, "B2GP-PLYP-D3(BJ) against ωB97M-V": {"on_each_member's_sign": {"agree": 3, "disagree": 0}, "on_each_pair's_order": {"agree": 3, "disagree": 0}, "mean_difference": -0.08, "mean_absolute_difference_as_percent_of_the_mean_size": 0.8, "mean_absolute_difference_in_changes_between_members_as_percent_of_their_mean_size": 1.1}, "CCSD(T) against ωB97M-V": {"on_each_member's_sign": {"agree": 3, "disagree": 0}, "on_each_pair's_order": {"agree": 3, "disagree": 0}, "mean_difference": 0.0433, "mean_absolute_difference_as_percent_of_the_mean_size": 0.4, "mean_absolute_difference_in_changes_between_members_as_percent_of_their_mean_size": 4.4}}}, {"quantity": "the threshold at 0 K of dissociative attachment, with the electron on what remains, in eV", "methods_and_checks": ["A threshold is the least energy that an electron has to bring for the parts at rest, with no barrier or resonance calculated, and a negative one means that the step gives out energy. Single points in PySCF, in a triple-zeta basis with diffuse functions (quadruple zeta for CCSD(T)), on ωB97X-D3(BJ) structures, with a shared spin–orbit shift and, unless the value is vertical, zero-point energy. A member may never have been made. Each ion has the lowest form that any start reached. Other isomers weren't searched for, and may lie lower. Thresholds of attachment aren't checked against measurements."], "members": [{"member": "e⁻ + AlH2(nBu) → AlH2⁻ + nBu (X = H)", "ωB97M-V": 2.31, "PBE0-D3(BJ)": 2.18, "r²SCAN-D4": 2.1, "B2GP-PLYP-D3(BJ)": 2.32, "CCSD(T)": 2.21}, {"member": "e⁻ + AlMe2(nBu) → AlMe2⁻ + nBu (X = Me)", "ωB97M-V": 2.54, "PBE0-D3(BJ)": 2.42, "r²SCAN-D4": 2.33, "B2GP-PLYP-D3(BJ)": 2.47, "CCSD(T)": 2.39}, {"member": "e⁻ + Al(nBu)Cl2 → AlCl2⁻ + nBu (X = Cl)", "ωB97M-V": 1.1, "PBE0-D3(BJ)": 1.07, "r²SCAN-D4": 1.04, "B2GP-PLYP-D3(BJ)": 1.11, "CCSD(T)": 1.09}], "agreement": {"margin": 0.05, "all methods": {"on_each_member's_sign": {"agree": 3, "disagree": 0}, "on_each_pair's_order": {"agree": 3, "disagree": 0}}, "PBE0-D3(BJ) against ωB97M-V": {"on_each_member's_sign": {"agree": 3, "disagree": 0}, "on_each_pair's_order": {"agree": 3, "disagree": 0}, "mean_difference": -0.0933, "mean_absolute_difference_as_percent_of_the_mean_size": 4.7, "mean_absolute_difference_in_changes_between_members_as_percent_of_their_mean_size": 6.9}, "r²SCAN-D4 against ωB97M-V": {"on_each_member's_sign": {"agree": 3, "disagree": 0}, "on_each_pair's_order": {"agree": 3, "disagree": 0}, "mean_difference": -0.16, "mean_absolute_difference_as_percent_of_the_mean_size": 8.1, "mean_absolute_difference_in_changes_between_members_as_percent_of_their_mean_size": 10.4}, "B2GP-PLYP-D3(BJ) against ωB97M-V": {"on_each_member's_sign": {"agree": 3, "disagree": 0}, "on_each_pair's_order": {"agree": 3, "disagree": 0}, "mean_difference": -0.0167, "mean_absolute_difference_as_percent_of_the_mean_size": 1.5, "mean_absolute_difference_in_changes_between_members_as_percent_of_their_mean_size": 5.6}, "CCSD(T) against ωB97M-V": {"on_each_member's_sign": {"agree": 3, "disagree": 0}, "on_each_pair's_order": {"agree": 3, "disagree": 0}, "mean_difference": -0.0867, "mean_absolute_difference_as_percent_of_the_mean_size": 4.4, "mean_absolute_difference_in_changes_between_members_as_percent_of_their_mean_size": 9.7}}}]}